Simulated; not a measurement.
{"formula": "RhPdCuAl", "space_group": "F-43m", "property": "relaxed structure and formation energy", "method": {"name": "r²SCAN", "program": "dft", "known_error": "On alloys and other crystals with few anions or none in our tests, it missed measured formation enthalpies by 0.05 eV per atom and volumes by 1.5% on average. Its competing phases and elements may have used any of our builds. Put on one zero, their energies agreed within 0.13 meV per atom in nine of ten, but about one magnetic run in fifty ended in another state."}, "notes": ["A learned potential took the relaxation's first steps, and DFT finished it. No distortion of lower symmetry was looked for, except any that an order of spins or orbitals brings, so the crystal may be unstable against one.", "The hull is built from a list of measured and predicted phases of these elements, in the same method. Most of those were relaxed by a learned potential and then loosely by DFT, which in a few left the potential's cell as it was.", "In our tests the cohesive energies of 22 transition metals missed by 0.4 eV per atom on average, and a compound carries its elements' errors in proportion.", "The states at the Fermi level are averaged over about 0.1 eV.", "Our list of phases has no other structure of this formula, so none was compared."], "structure": {"cell": {"a": 5.956}, "sites": [["Rh", "4a", 0, 0, 0], ["Pd", "4b", 0.5, 0.5, 0.5], ["Cu", "4c", 0.25, 0.25, 0.25], ["Al", "4d", 0.75, 0.75, 0.75]], "relaxed_in": "r²SCAN", "before_relaxation": {"source": "a calculated one from the Alexandria database", "space_group": "F-43m", "cell": {"a": 6.023}, "sites": [["Rh", "4a", 0, 0, 0], ["Pd", "4b", 0.5, 0.5, 0.5], ["Cu", "4c", 0.25, 0.25, 0.25], ["Al", "4d", 0.75, 0.75, 0.75]]}}, "values": {"formation_energy_eV_per_atom": -0.635, "energy_above_hull_meV_per_atom": 40, "cohesive_energy_eV_per_atom": 4.89, "band_gap_eV": 0.0, "states_at_fermi_level_per_eV_per_atom": 0.2, "unenhanced_sommerfeld_coefficient_mJ_per_K2_per_mol_of_atoms": 0.48, "density_g_per_cm3": 9.43, "volume_Å3_per_atom": 13.21, "magnetic_order": "none", "dimensions_of_bonding": 3, "is_polar": false, "nearest_neighbours_Å": {"Pd–Cu": 2.58, "Rh–Al": 2.58, "Rh–Cu": 2.58}, "neighbours": {"Rh": "4 Cu at 2.58 Å, 4 Al at 2.58 Å and 6 Pd at 2.98 Å", "Pd": "4 Cu at 2.58 Å, 4 Al at 2.58 Å and 6 Rh at 2.98 Å", "Cu": "4 Rh at 2.58 Å, 4 Pd at 2.58 Å and 6 Al at 2.98 Å", "Al": "4 Rh at 2.58 Å, 4 Pd at 2.58 Å and 6 Cu at 2.98 Å"}, "lowest_mixture_of_other_formulas": [{"formula": "Pd6Cu5Al", "space_group": "Cmmm", "share_of_atoms": 0.5, "formation_energy_eV_per_atom": -0.337, "structure_is_from": "OQMD"}, {"formula": "Rh6CuAl5", "space_group": "Cmmm", "share_of_atoms": 0.5, "formation_energy_eV_per_atom": -1.013, "structure_is_by_analogy": true}], "energy_above_that_mixture_meV_per_atom": 40}, "notes_on_the_results": {"notes": ["The formation energy is relative to fcc Rh, fcc Pd (ferromagnetic in r²SCAN, unlike the real metal; the moments lower that metal by about 10 meV per Pd atom), fcc Cu and fcc Al.", "No lower state came from starting with parallel spins."]}, "run_times": {"relaxation_and_ground_state": ["The learned potential PET-MAD, first guess at the structure, which DFT may not use (4 atoms): 12 s on 4 vCPUs (AMD EPYC).", "r²SCAN single point, 4 runs (4 atoms): from 4 s (9×9×9 k-mesh, light settings) to 6 s (9×9×9 k-mesh, spin-polarised, light settings) on 4 vCPUs (AMD EPYC), summing to 21 s.", "r²SCAN relaxation, 2 runs (4 atoms, 4 steps): 8 s (9×9×9 k-mesh) and 13 s (16×16×16 k-mesh) on 4 vCPUs (AMD EPYC).", "r²SCAN single point with band energies (4 atoms, 1,024 k-points, bands at 145 k-points): 7 s on 4 vCPUs (AMD EPYC).", "Together these used 4.1 vCPU-minutes."]}}